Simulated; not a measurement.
{"formula": "C11H11NO6", "space_group": "P-1", "property": "spin–orbit splittings at the band edges", "method": {"name": "r²SCAN with spin–orbit coupling", "program": "dft", "known_error": "In our tests on 11 semiconductors with no atom heavier than tellurium, r²SCAN's split-off energies were typically 5% under the measured ones (in Carrier and Wei, arXiv:cond-mat/0403409), while its gaps are usually too narrow, and its spin splittings have had only one test against measurement (Sakano et al., arXiv:1205.3005)."}, "notes": ["The bands, and so the gap, were made self-consistent with spin–orbit coupling, with no atom moved.", "The crystal has an inversion, which with time reversal keeps every level twofold, so no band's spins are split.", "Coordinates of k are in the reciprocal axes of the conventional cell.", "The remaining notes are on the crystal's structure and ground state.", "In a crystal of molecules, the gap in r²SCAN+rVV10 was typically 35 to 45% narrower than by G₀W₀ in our tests."], "values": {"r²SCAN_gap_without_the_coupling_eV": 3.34, "r²SCAN_gap_with_the_coupling_eV": 3.34, "valence_top_at": "zone-boundary point k = (0, 0.5, 0.5)", "conduction_bottom_at": "zone-boundary point k = (0.5, 0.5, 0)", "valence_spin_splitting_meV": 0, "valence_spin_splitting_coefficient_α_eV_Å": 0, "conduction_spin_splitting_meV": 0, "conduction_spin_splitting_coefficient_α_eV_Å": 0}, "structure": {"cell": {"a": 6.467, "b": 7.377, "c": 11.648, "alpha": 78.34, "beta": 77.59, "gamma": 76.06}, "sites": [["C", "2i", 0.0043, 0.1297, 0.2605], ["C", "2i", 0.0537, 0.36, 0.7576], ["C", "2i", 0.0516, 0.8827, 0.8463], ["C", "2i", 0.082, 0.7549, 0.5463], ["C", "2i", 0.1503, 0.7778, 0.6526], ["C", "2i", 0.2548, 0.3436, 0.9], ["C", "2i", 0.2608, 0.8032, 0.8671], ["C", "2i", 0.2785, 0.2637, 0.7073], ["C", "2i", 0.362, 0.7055, 0.6747], ["C", "2i", 0.4083, 0.2418, 0.8065], ["C", "2i", 0.4183, 0.7163, 0.7803], ["H", "2i", 0.0686, 0.0463, 0.088], ["H", "2i", 0.0771, 0.5241, 0.0835], ["H", "2i", 0.1658, 0.6452, 0.4053], ["H", "2i", 0.2148, 0.0848, 0.3566], ["H", "2i", 0.2737, 0.1312, 0.6812], ["H", "2i", 0.3369, 0.3536, 0.626], ["H", "2i", 0.4561, 0.743, 0.9796], ["H", "2i", 0.4185, 0.3419, 0.2034], ["H", "2i", 0.46, 0.0945, 0.8457], ["H", "2i", 0.4827, 0.6387, 0.6074], ["H", "2i", 0.4461, 0.6995, 0.2208], ["O", "2i", 0.1045, 0.1827, 0.4741], ["O", "2i", 0.1109, 0.5983, 0.2855], ["O", "2i", 0.2068, 0.0543, 0.278], ["O", "2i", 0.2322, 0.6568, 0.4726], ["O", "2i", 0.2931, 0.3701, 0.9938], ["O", "2i", 0.3071, 0.8131, 0.9728], ["N", "2i", 0.0564, 0.402, 0.8672]], "relaxed_in": "r²SCAN+rVV10", "starting_structure": "a measured one from the Crystallography Open Database"}, "ground_state": {"method": "r²SCAN+rVV10", "program": "dft", "energy_above_hull_meV_per_atom": 160, "magnetic_order": "none"}, "notes_on_the_results": {"notes": ["Without the coupling, neither edge is a threefold level that lies clear of the other bands, so no split-off energy is given.", "The remaining notes are on the crystal's structure and ground state.", "Its volume ends 6% smaller than in the measured structure from which it began. The calculation leaves out thermal and zero-point expansion."]}, "run_times": {"this_property": ["r²SCAN single point, 2 runs (58 atoms): 9 s (18 k-points) and 32 s (90 k-points) on 16 vCPUs (Intel Xeon).", "r²SCAN single point with band energies, 3 runs (58 atoms, 18 k-points): from 16 s (bands at 15 k-points) to 39 s (bands at 67 k-points) on 16 vCPUs (Intel Xeon), summing to 84 s.", "r²SCAN+SOC single point with band energies (58 atoms, 18 k-points, with a search for the band edges over many further k-points): 28 s on 16 vCPUs (Intel Xeon).", "Together these used 41 vCPU-minutes."]}}